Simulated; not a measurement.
{"formula": "K3SmGa3B12S12I", "space_group": "P6_322", "property": "the gap in a hybrid made for molecules, with unscreened exchange at long range", "method": {"name": "a long-range corrected hybrid, starting from the crystal as relaxed in r²SCAN", "program": "dft", "settings": {"hybrid": "CAM-B3LYP"}, "run_in": "CAM-B3LYP", "as_run": ["The DFT code calculated the crystal as relaxed in r²SCAN, with no atom moved, in CAM-B3LYP, which has 19% exact exchange at short range and 65% at long range, with parameters fitted to molecules."], "in_general": "CAM-B3LYP (Yanai et al., 2004) and LC-ωPBE (Vydrov and Scuseria, 2006) lack a crystal's screening. Spin–orbit coupling and zero-point motion are left out. Allowing for those, in our tests CAM-B3LYP's gaps were 1 to 3 eV too wide in semiconductors and main-group oxides, and LC-ωPBE's 4 to 5, reaching 5 and 7 with partly filled d shells. CAM-B3LYP was within about 1 eV in alkali halides and alkaline-earth fluorides. The DFT code gives the levels and the moments. Our own scripts find the band edges, taking levels between the k-mesh's points from a like hybrid of shorter range.", "caveats": ["The 4f electrons of Sm are held in the core, so these bands lack their levels, some of which may really lie inside a gap.", "Spin–orbit coupling, which is left out, may narrow this gap. In our tests on 207 iodides, pooled over methods from PBE and r²SCAN to hybrids and G₀W₀, it took 0.2 eV off the gap in the median, and up to 0.5.", "Our PAW files hold the 4f electrons of Sm in the core, as those of a trivalent ion, so its 4f moments and levels are left out unless a method treats that shell by name."]}, "notes": ["The DFT code calculated the crystal as relaxed in r²SCAN, with no atom moved, in CAM-B3LYP, which has 19% exact exchange at short range and 65% at long range, with parameters fitted to molecules.", "The 4f electrons of Sm are held in the core, so these bands lack their levels, some of which may really lie inside a gap."], "values": {"band_gap_by_CAM-B3LYP_in_eV": 6.4}, "structure": {"cell": {"a": 12.94, "c": 9.311}, "sites": [["K", "6g", 0.782, 0, 0], ["Sm", "2c", "1/3", "2/3", 0.25], ["Ga", "6g", 0.4601, 0, 0], ["B", "12i", 0.2047, 0.5365, 0.7842], ["B", "12i", 0.2527, 0.5889, 0.6064], ["S", "12i", 0.0671, 0.3936, 0.8212], ["S", "12i", 0.1589, 0.5072, 0.447], ["I", "2b", 0, 0, 0.25]], "relaxed_in": "r²SCAN", "starting_structure": "a measured one from the Crystallography Open Database"}, "notes_on_the_results": {"notes": ["Band gap (CAM-B3LYP): 6.40 eV, direct, at Γ. Spin–orbit coupling, which is left out, may narrow this gap. In our tests on 207 iodides, pooled over methods from PBE and r²SCAN to hybrids and G₀W₀, it took 0.2 eV off the gap in the median, and up to 0.5. r²SCAN's own gap is 2.78 eV, and direct."]}, "run_times": {"this_calculation": ["CAM-B3LYP single point (64 atoms, 2×2×2 k-mesh): 4.8 min on 32 vCPUs (AMD EPYC).", "The DFT code, double-range-separated hybrid single point with band energies (64 atoms, 2×2×2 k-mesh, bands at 3 k-points): 19 min on 32 vCPUs (AMD EPYC).", "Together these used 13 vCPU-hours."]}}